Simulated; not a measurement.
{"formula": "CaAgSb2", "space_group": "P4/nmm", "property": "optical response and colour of a metal", "method": {"name": "r²SCAN+rVV10", "program": "dft", "known_error": "In our tests on 21 metals, its reflectance near 633 nm missed the measured one by 4 percentage points in the median, but by 19 to 28 in copper, TiN and AuAl₂, and in an earlier test by 38 in VN."}, "notes": ["The spectrum is that of independent particles, without local fields or spin–orbit coupling. The free electrons' damping isn't calculated, but taken as 0.1 eV. The transitions between bands are smeared by 0.1 eV, and their lifetimes, which would smooth peaks and dips, are left out.", "A reflectance is a flat surface's at normal incidence, and the colour is that of its mirror reflection in daylight. They and ε are means over polarisations. The film is free-standing and has that mean ε, and the sunlight is AM1.5G. The sphere is far smaller than the wavelength, and a value for a range is a mean over photon energy. The dip is the lowest clear local minimum from 390 to 750 nm, and its place is only rough.", "r²SCAN+rVV10 puts the filled d bands of Ag too high, so any transitions from them begin too low, in a true metal by some tenths of an eV.", "The lowest plasmon is taken as the first energy at which ε₁ rises through zero with an ε₂ under 2, or under 5 if that zero is sharp. The strongest peak of energy loss can lie far higher."], "structure": {"origin_choice": 2, "cell": {"a": 4.399, "c": 10.371}, "sites": [["Ca", "2c", 0.25, 0.25, 0.2556], ["Ag", "2a", 0.75, 0.25, 0], ["Sb", "2b", 0.75, 0.25, 0.5], ["Sb", "2c", 0.25, 0.25, 0.8279]], "relaxed_in": "r²SCAN+rVV10", "starting_structure": "a calculated one from the Alexandria database"}, "values": {"unscreened_plasma_energy_of_free_electrons_eV": 4.52, "least_unscreened_plasma_energy_over_polarisations_eV": 3.56, "polarisation_of_plasmon_and_onset": "across c", "lowest_plasmon_eV": 2.56, "interband_onset_eV": null, "width_of_clear_window_above_plasmon_eV": 0.0, "reflectance_percent": {"450 nm": 24, "550 nm": 47, "633 nm": 70, "650 nm": 72}, "permittivity_at_633_nm": {"ε1": -7.3, "ε2": 3.9}, "dip_in_reflectance": {"wavelength_nm": 470, "reflectance_percent": 22}, "interband_ε2": {"0.5 eV": 114, "0.75 eV": 64, "1 eV": 25, "1.25 eV": 12, "1.5 eV": 7.2, "2 eV": 3.5, "3 eV": 7.4, "5 eV": 6.7}, "plasmonic_quality_−ε1/ε2_at_633_nm": 1.9, "colour_CIELAB": {"L*": 76, "a*": 13, "b*": 32, "C*": 35}, "sunlight_absorbed_by_an_opaque_piece_percent": 33, "daylight_through_a_10_nm_film_percent": 67, "width_of_hyperbolic_range_eV": 0.0, "absorption_of_a_small_sphere_in_water_um2_per_um3": {"400 to 700 nm": 30, "700 to 1350 nm": 4.6}, "mean_interband_ε2_from_800_to_2500_nm": 37}, "ground_state": {"method": "r²SCAN+rVV10", "program": "dft", "energy_above_hull_meV_per_atom": 71, "magnetic_order": "none"}, "notes_on_the_results": {"notes": ["The free electrons' plasma energy is 4.52 eV (4.9 across c and 3.6 along c). The plasmon is given for light polarised across c, where the crystal conducts best. With the transitions between bands, the lowest plasmon lies at 2.56 eV, where that polarisation's ε₁ rises through zero and ε₂, with the free electrons' part, is 3.3. With such a loss a zero counts only if its width is under a fifth of its energy, and this one's width is 0.47 eV. By axis, the lowest plasmons are: 2.56 eV across c and 2.22 eV along c.", "Up to 8 eV, the mean ε₂ of the transitions between bands has a local peak of 15 at 3.6 eV. For light polarised across c, the ε₂ of the transitions between bands is already over 1 at 0.3 eV, the lowest energy that is looked at, so no onset is given. It is over 1 at the plasmon, so no clear window, in which it would stay under 1, opens there.", "At 633 nm, by axis, ε is −9.9 + 3.4i across c and −2.2 + 5.0i along c. Depending on the polarisation, it reflects 83% across c and 43% along c, a contrast of 40 points.", "Between 0.5 and 5 eV, a small sphere of it in water absorbs with its most prominent peak at 2.27 eV, where its cross-section for each volume is 57 μm² per μm³ and ε is −3.8 + 3.3i for the polarisation that absorbs most. By 5 eV that cross-section has risen further, to 77. The sphere's plasmon needs ε₁ near −3.5 and a small ε₂.", "From 2.22 eV to 2.55 eV, ε₁ is negative for one polarisation and positive for another, and that is the widest of several such stretches. But to count as hyperbolic it has to be larger in size than ε₂ in both, and no such range is 0.05 eV wide. Within that stretch it comes nearest at 2.35 eV, where ε is −2.7 + 3.3i across c and 2.5 + 2.8i along c."]}, "run_times": {"this_property": ["r²SCAN+rVV10 single point with independent-particle optics (8 atoms, 294 k-points, 147-point k-mesh for the optics, 126 bands, k·p interpolation between the k-points): 1.7 min on 4 vCPUs (AMD EPYC)."]}}